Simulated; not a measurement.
{"formula": "SmMn4Al8", "space_group": "I4/mmm", "property": "magnetic ground state among collinear orders", "method": {"name": "r²SCAN", "program": "our DFT code", "known_error": "On metals of V to Ni other than oxides and halides in our tests, it told rightly whether a magnet has a net moment or is an antiferromagnet in 82 of 96, made strong magnets' net moments 14% too large on average, and gave moments to 13 of 22 that have no magnetic order. Its competing phases and elements may have used one too. Put on one zero, their energies agreed within 0.13 meV per atom in nine of ten, but about one magnetic run in fifty ended in another state."}, "notes": ["The moments are spins alone, and a site's is that within a sphere whose radius is about 0.4 of its atom's shortest bond.", "Sm is calculated as trivalent, with its 4f electrons held in the core, so their moment and levels are left out. Its PAW file is pslibrary's, regenerated with an added f projector that was set by agreement with VASP.", "r²SCAN can give a metal moments that are too large, or that the real one lacks, and can choose the wrong order."], "caution": "Some of these results are doubtful; see the notes after them.", "structure": {"cell": {"a": 8.939, "c": 5.104}, "sites": [["Sm", "2a", 0, 0, 0], ["Mn", "8f", 0.25, 0.25, 0.25], ["Al", "8i", 0.3434, 0, 0], ["Al", "8j", 0.2774, 0.5, 0]], "relaxed_in": "r²SCAN", "starting_structure": "a calculated one from the Materials Project"}, "values": {"magnetic_order_without_4f_moments": "antiferromagnetic", "kind_of_order_is_decided_in_this_method": true, "net_moment_without_4f_moments_μB_per_formula_unit": 0.0, "site_moments_without_4f_moments_μB": {"Mn": [2.81, -2.81]}, "list_of_orders": [{"order": "parallel spins", "energy_meV_per_magnetic_atom": 0}, {"order": "the ground state's order (spins opposed in all of the Mn–Mn pairs at 2.61 Å and all at 4.44 Å)", "energy_meV_per_magnetic_atom": 6.7}, {"order": "spins opposed in half of the Mn–Mn pairs at 2.61 Å and half at 4.44 Å", "energy_meV_per_magnetic_atom": 11.6}, {"order": "spins opposed in none of the Mn–Mn pairs at 2.61 Å and 1/4 at 4.44 Å", "energy_meV_per_magnetic_atom": 34}]}, "ground_state": {"method": "r²SCAN", "program": "our DFT code", "energy_above_hull_meV_per_atom": 0}, "notes_on_the_results": {"notes": ["By their coarse meshes of k-points, the list's energies can be several meV off.", "Spins are opposed in all of the Mn–Mn pairs at 2.55 Å. The spins form alternating (111) layers, 2.0 Å apart.", "This is the lowest state found from 11 collinear starts. The list's distances and energies, per Mn, are from rougher runs with fewer k-points, on the structure relaxed from parallel spins. With the two compared states relaxed and with the full k-points, this state lies 13.7 meV per Mn below parallel spins. The list leaves out further states, from +49 up.", "By our own fit to the orders' energies, the couplings compete. So a non-collinear order, which this search leaves out, may be lower.", "This order ends lower than in the list, after a relaxation that strains the crystal by up to 2.1%."]}}